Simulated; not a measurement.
{"material": "amorphous SiO₂/largely crystalline HfO₂ with an oxide layer of 75% Ga and 25% W", "family": "dipole layers between amorphous silica and largely crystalline hafnia", "design": {"dopant": "W", "codopant": "Ga", "share": 75}, "added_cations_1e14_per_cm2": {"Ga": 5.44, "W": 1.81}, "method": "Learned potentials made this structure. NEP89 quenched the two films, and PET-MAD relaxed them, and then, with every mass set to 25 u, melted the middle of the stack at 5000 K, held it at 3200 K for 4.5 ps, cooled it to 1400 K in 9 ps and then to 100 K, and relaxed it. r²SCAN at 500 eV (PAW, Γ point, dipole correction) then relaxed it for up to 12 steps, towards 0.12 eV/Å. Atoms tagged 0 stayed where the potentials put them, and those tagged 2 moved as one body. The undoped stacks' and crystalline oxides' values were calculated beforehand in the DFT code, with the same PAW files. A threshold shift is the vacuum step of a blank, which is the same stack with a layer of HfO₂, less this stack's.", "check_against_measurements": "This method missed its check: for six elements, differences between mean shifts were 0.32 V off, where 0.25 was allowed and predicting no change gives 0.44. That supports a large change's direction, and not its size. The other quantities are unchecked. No measured shift was compared for Ga. No measured shift was compared for W.", "limits": "There is no silicon channel, gate metal or fixed charge, and the layer was put at the interface by hand. The potentials have no explicit long-range electrostatics. PET-MAD's energies favour large dipoles more than r²SCAN's do, so it probably exaggerates differences between layers. The slab's free faces can set its gap. The melt's height is fixed by an assumed volume for each oxide, which the added thickness mostly repeats.", "note": "This is one small glass. Its step scatters from glass to glass by 0.6 to 1.2 V, depending on the layer, so only the mean of many is a prediction. A state's shares are as the DFT code divides it among the atoms, and another division would give other shares.", "zero_of_the_shifts": "The blank only adds HfO₂ to HfO₂, which should shift nothing, yet its vacuum step lies 0.26 ± 0.05 V from that of the stack with no layer, for an unknown cause. So the zero of these shifts is unsure by about that much, and those from the blank were mostly more negative than the measured ones.", "threshold_shift_of_all_cells_V": {"mean": 0.185, "standard_error": 0.071, "cells": 127, "mean_from_the_stack_with_no_layer": 0.453}, "r2SCAN": {"vacuum_step_hafnia_less_silica_eV": -1.143, "slab_gap_eV": 3.613, "highest_filled_state_shares": {"Si": 0.0, "O": 0.95, "Hf": 0.02, "Ga": 0.04, "W": 0.0}, "lowest_empty_state_shares": {"Si": 0.01, "O": 0.41, "Hf": 0.04, "Ga": 0.03, "W": 0.51}, "threshold_shift_V": -0.789, "largest_force_left_eV_per_angstrom": 0.436, "dopants": {"Ga": {"effective_coordination_number": 4.11, "oxygen_bond_angstrom": 1.872, "share_of_its_oxygens_on_Si": 0.33, "share_of_its_oxygens_on_Hf": 0.43}, "W": {"effective_coordination_number": 4.52, "oxygen_bond_angstrom": 1.83, "share_of_its_oxygens_on_Si": 0.1, "share_of_its_oxygens_on_Hf": 0.6}}, "Si_O_Si_bridges": 45, "oxygens_on_one_Si": 6, "O_O_bonds": 0}, "structure_from_the_learned_potentials": {"cell_angstrom": [10.5, 10.5, 29.0], "elements": "Si O O O O Si Si O O O Si O Si O O Si Si O Si Si O O O O O O O Si O O Si O O O O O O O Si O Si Si O O Si O Si O O O O Si O O O O Si O O O Si O O Si O O Si O O Si Si Si O Hf Hf O O O O O O O O Hf O Hf O O O O O Hf O Hf O Hf O O O O O Hf Hf O O Hf Hf O O O O O Hf Hf O O O O Hf Hf O O O O Hf Hf O O O O Hf Hf O O Hf Hf O Hf Hf O O O Hf O O O O O Ga O O Ga O O O Ga Ga Ga O O W Ga O O W O O", "tags": "00000101101101110010101010110010110000110110010101101101111000011010010022122212111111222121212112212111221211122211112212211211122222211221221111111111111111111111111", "positions_angstrom": [[2.89, 8.423, 5.687], [7.888, 6.806, 6.035], [8.286, 2.009, 7.014], [9.665, 8.575, 5.539], [4.387, 8.602, 5.112], [2.014, 3.903, 12.463], [6.776, 9.222, 8.569], [4.215, 3.263, 9.77], [2.975, 4.878, 15.285], [8.072, 8.752, 7.705], [0.464, 10.332, 12.137], [10.141, 5.529, 10.613], [1.938, 3.24, 6.754], [6.835, 0.056, 9.433], [9.289, 6.786, 12.704], [8.865, 6.078, 9.756], [1.843, 8.073, 8.228], [3.144, 2.26, 6.275], [8.758, 8.001, 11.772], [1.388, 6.0, 6.229], [6.516, 2.348, 10.46], [4.971, 0.527, 5.522], [1.906, 9.598, 12.107], [1.742, 9.541, 5.33], [7.517, 5.397, 10.343], [8.966, 5.626, 8.224], [8.89, 7.674, 10.171], [9.893, 5.328, 12.233], [0.643, 9.047, 7.687], [0.4, 2.81, 6.45], [9.936, 1.635, 10.048], [2.182, 4.626, 5.991], [5.179, 6.448, 11.412], [0.867, 5.015, 12.812], [7.006, 9.18, 5.277], [5.868, 2.868, 5.966], [1.496, 6.551, 7.76], [10.315, 5.756, 5.931], [2.828, 8.582, 11.259], [6.245, 8.045, 9.546], [8.16, 8.385, 6.11], [7.13, 0.828, 10.8], [8.704, 0.926, 10.868], [10.125, 0.452, 6.059], [8.85, 5.644, 6.6], [1.851, 3.346, 10.936], [0.329, 9.528, 6.149], [2.2, 8.414, 9.758], [4.987, 1.571, 8.026], [9.392, 3.121, 9.923], [2.715, 7.142, 11.97], [9.874, 1.693, 7.031], [0.591, 0.948, 10.97], [4.447, 8.93, 11.264], [2.157, 7.042, 5.252], [7.115, 8.245, 12.016], [5.765, 7.926, 11.083], [3.074, 5.484, 9.978], [9.696, 9.295, 12.097], [5.635, 9.435, 7.442], [4.702, 1.822, 6.433], [6.578, 3.609, 8.328], [3.113, 8.473, 7.304], [3.648, 5.927, 11.458], [1.939, 2.804, 13.608], [1.97, 3.516, 8.339], [2.728, 3.916, 9.702], [10.328, 1.296, 8.516], [8.047, 4.34, 6.136], [5.526, 2.67, 9.115], [7.188, 3.207, 6.858], [5.518, 9.542, 5.828], [3.467, 2.1, 22.061], [10.466, 0.63, 23.454], [1.447, 7.456, 18.547], [6.962, 2.1, 22.065], [5.212, 4.587, 23.83], [5.217, 7.028, 23.881], [5.271, 8.572, 20.009], [5.218, 9.837, 23.827], [1.51, 6.719, 16.616], [3.44, 3.604, 18.159], [8.708, 8.74, 20.334], [3.627, 9.862, 19.724], [1.63, 2.112, 16.301], [0.021, 4.685, 19.764], [10.463, 4.628, 21.873], [10.461, 7.351, 22.068], [10.472, 9.879, 21.869], [8.645, 0.76, 19.808], [1.719, 9.834, 23.824], [5.772, 7.097, 18.249], [3.464, 4.628, 21.875], [3.47, 4.932, 19.744], [10.464, 2.102, 22.067], [6.858, 4.442, 19.697], [1.675, 8.879, 20.228], [3.465, 7.349, 22.071], [8.712, 4.587, 23.829], [1.73, 6.026, 20.0], [6.969, 7.347, 22.062], [1.684, 2.351, 18.324], [8.716, 8.63, 16.662], [7.268, 5.777, 18.396], [1.719, 1.776, 23.877], [3.467, 0.63, 23.452], [4.921, 2.1, 18.518], [8.711, 7.032, 23.888], [7.356, 8.373, 18.195], [4.499, 0.836, 17.057], [8.723, 3.728, 20.215], [3.471, 9.874, 21.87], [6.965, 5.881, 23.457], [8.713, 3.217, 22.356], [5.074, 3.38, 20.223], [9.648, 1.411, 16.232], [2.26, 10.352, 15.427], [1.678, 3.471, 20.158], [6.964, 0.632, 23.456], [8.714, 8.467, 22.353], [3.028, 1.205, 19.291], [1.712, 4.584, 23.829], [8.719, 9.84, 23.821], [5.238, 5.857, 19.845], [8.84, 1.894, 18.131], [1.714, 8.465, 22.353], [0.252, 0.619, 13.582], [0.326, 0.885, 18.566], [2.756, 9.104, 18.044], [5.212, 1.78, 23.883], [5.214, 3.22, 22.355], [5.218, 8.465, 22.354], [1.708, 7.026, 23.883], [6.965, 9.877, 21.872], [10.46, 5.88, 23.459], [7.095, 9.842, 19.614], [6.898, 2.847, 18.324], [1.715, 3.218, 22.353], [3.462, 5.879, 23.46], [10.306, 8.693, 18.192], [8.713, 1.78, 23.882], [6.966, 4.625, 21.874], [10.295, 9.897, 19.797], [10.382, 9.477, 15.731], [7.627, 9.314, 15.112], [3.437, 6.554, 18.172], [5.914, 0.842, 14.858], [5.24, 8.903, 16.935], [6.874, 10.309, 13.807], [10.302, 6.065, 18.377], [8.961, 6.903, 15.993], [8.026, 3.77, 10.924], [3.464, 4.677, 12.453], [5.186, 6.103, 16.524], [7.529, 0.296, 17.63], [10.278, 5.817, 16.496], [6.152, 10.472, 16.418], [3.578, 9.619, 16.459], [3.478, 7.846, 15.248], [6.515, 0.315, 12.147], [3.415, 6.359, 16.179], [1.57, 3.629, 15.186], [8.833, 4.126, 12.518], [5.431, 0.56, 19.7], [0.575, 0.557, 15.386], [0.0, 4.352, 15.567], [10.367, 3.36, 18.24]]}, "structure_after_r2SCAN": {"cell_angstrom": [10.5, 10.5, 29.0], "elements": "Si O O O O Si Si O O O Si O Si O O Si Si O Si Si O O O O O O O Si O O Si O O O O O O O Si O Si Si O O Si O Si O O O O Si O O O O Si O O O Si O O Si O O Si O O Si Si Si O Hf Hf O O O O O O O O Hf O Hf O O O O O Hf O Hf O Hf O O O O O Hf Hf O O Hf Hf O O O O O Hf Hf O O O O Hf Hf O O O O Hf Hf O O O O Hf Hf O O Hf Hf O Hf Hf O O O Hf O O O O O Ga O O Ga O O O Ga Ga Ga O O W Ga O O W O O", "tags": "00000101101101110010101010110010110000110110010101101101111000011010010022122212111111222121212112212111221211122211112212211211122222211221221111111111111111111111111", "positions_angstrom": [[2.89, 8.423, 5.687], [7.888, 6.806, 6.035], [8.286, 2.009, 7.014], [9.665, 8.575, 5.539], [4.387, 8.602, 5.112], [1.991, 3.826, 12.452], [6.776, 9.222, 8.569], [4.236, 3.26, 9.775], [2.934, 4.361, 15.274], [8.072, 8.752, 7.705], [0.488, 10.279, 12.154], [10.094, 5.447, 10.644], [1.938, 3.24, 6.754], [6.53, -0.071, 9.594], [9.256, 6.726, 12.722], [8.834, 5.998, 9.773], [1.843, 8.073, 8.228], [3.144, 2.26, 6.275], [8.798, 7.946, 11.779], [1.388, 6.0, 6.229], [6.511, 2.274, 10.494], [4.971, 0.527, 5.522], [1.952, 9.595, 12.076], [1.742, 9.541, 5.33], [7.481, 5.324, 10.341], [8.966, 5.626, 8.224], [8.85, 7.598, 10.194], [9.86, 5.249, 12.27], [0.643, 9.047, 7.687], [0.4, 2.81, 6.45], [9.87, 1.529, 10.044], [2.182, 4.626, 5.991], [5.177, 6.388, 11.401], [0.835, 4.924, 12.834], [7.006, 9.18, 5.277], [5.868, 2.868, 5.966], [1.496, 6.551, 7.76], [10.315, 5.756, 5.931], [2.849, 8.555, 11.246], [6.296, 7.931, 9.482], [8.16, 8.385, 6.11], [7.083, 0.725, 10.882], [8.641, 0.621, 10.589], [10.125, 0.452, 6.059], [8.85, 5.644, 6.6], [1.841, 3.327, 10.905], [0.329, 9.528, 6.149], [2.201, 8.388, 9.757], [4.987, 1.571, 8.026], [9.294, 3.002, 10.045], [2.737, 7.129, 11.976], [9.874, 1.693, 7.031], [0.516, 0.919, 11.019], [4.481, 8.882, 11.198], [2.157, 7.042, 5.252], [7.078, 8.244, 12.026], [5.748, 7.837, 10.986], [3.071, 5.468, 9.984], [9.746, 9.211, 12.082], [5.635, 9.435, 7.442], [4.702, 1.822, 6.433], [6.578, 3.609, 8.328], [3.113, 8.473, 7.304], [3.629, 5.884, 11.472], [1.931, 2.611, 13.458], [1.97, 3.516, 8.339], [2.737, 3.898, 9.698], [10.328, 1.296, 8.516], [8.047, 4.34, 6.136], [5.544, 2.648, 9.128], [7.188, 3.207, 6.858], [5.518, 9.542, 5.828], [3.373, 1.547, 21.989], [10.372, 0.076, 23.382], [1.389, 6.939, 18.47], [6.868, 1.546, 21.994], [5.117, 4.034, 23.759], [5.123, 6.475, 23.81], [5.202, 8.005, 19.958], [5.124, 9.283, 23.756], [1.439, 6.212, 16.54], [3.366, 3.061, 18.093], [8.636, 8.179, 20.258], [3.558, 9.294, 19.6], [1.551, 1.67, 16.236], [-0.076, 4.168, 19.687], [10.369, 4.074, 21.802], [10.367, 6.798, 21.997], [10.378, 9.325, 21.798], [8.548, 0.198, 19.769], [1.625, 9.28, 23.753], [5.733, 6.551, 18.211], [3.37, 4.075, 21.804], [3.386, 4.376, 19.681], [10.37, 1.549, 21.996], [6.768, 3.88, 19.641], [1.589, 8.334, 20.138], [3.371, 6.795, 22.0], [8.618, 4.034, 23.758], [1.642, 5.483, 19.922], [6.875, 6.794, 21.991], [1.596, 1.838, 18.271], [8.685, 8.176, 16.602], [7.232, 5.217, 18.366], [1.625, 1.222, 23.806], [3.373, 0.076, 23.381], [4.844, 1.536, 18.409], [8.616, 6.478, 23.817], [7.339, 7.806, 18.125], [4.577, 0.316, 16.897], [8.642, 3.139, 20.138], [3.377, 9.32, 21.799], [6.871, 5.328, 23.386], [8.619, 2.664, 22.284], [4.983, 2.817, 20.154], [9.568, 0.893, 16.275], [2.141, 9.872, 15.472], [1.586, 2.931, 20.088], [6.87, 0.078, 23.385], [8.62, 7.914, 22.282], [2.978, 0.639, 19.132], [1.618, 4.03, 23.758], [8.624, 9.287, 23.75], [5.156, 5.292, 19.777], [8.724, 1.378, 18.132], [1.62, 7.911, 22.282], [0.267, 0.475, 13.625], [0.261, 0.385, 18.578], [2.725, 8.564, 17.914], [5.118, 1.227, 23.812], [5.12, 2.666, 22.284], [5.124, 7.912, 22.283], [1.614, 6.472, 23.812], [6.871, 9.324, 21.801], [10.366, 5.326, 23.388], [7.006, 9.28, 19.527], [6.815, 2.311, 18.259], [1.621, 2.664, 22.282], [3.368, 5.326, 23.389], [10.249, 8.223, 18.065], [8.618, 1.227, 23.811], [6.872, 4.072, 21.803], [10.208, 9.358, 19.736], [10.254, 8.987, 15.488], [7.547, 9.056, 15.099], [3.34, 5.996, 18.116], [5.065, -0.743, 14.624], [5.172, 8.298, 17.024], [6.502, 9.543, 13.599], [10.212, 5.578, 18.313], [8.895, 6.461, 15.89], [7.944, 3.71, 11.008], [3.427, 4.639, 12.463], [5.119, 5.575, 16.49], [7.442, -0.248, 17.564], [10.18, 5.338, 16.436], [6.108, 9.744, 16.277], [3.615, 9.07, 16.238], [3.423, 7.328, 15.172], [6.719, 0.383, 12.383], [3.352, 5.854, 16.141], [1.482, 3.164, 15.122], [8.765, 4.097, 12.579], [5.341, -0.01, 19.598], [0.485, 0.086, 15.397], [-0.092, 3.901, 15.457], [10.282, 2.861, 18.167]]}, "run_times": ["melt and quench of 2 cells with the learned potential PET-MAD, 64 runs (167 atoms): 2,090 to 6,713 s each on 4 vCPUs (AMD EPYC, Intel Xeon).", "r²SCAN relaxation, 127 runs (167 atoms): 114 to 1,337 s each on 16 vCPUs (AMD EPYC, Intel Xeon).", "HSE06 single point, 4 runs (167 atoms): 432 to 1,443 s each on 16 vCPUs (AMD EPYC, Intel Xeon)."]}